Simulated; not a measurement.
{"formula": "Nb6Zn7", "space_group": "R-3m", "property": "electron–phonon coupling and superconductivity", "method": {"name": "Harmonic phonons and their coupling to the electrons by linear response in r²SCAN, without spin–orbit coupling, and then the isotropic Eliashberg equations, with an assumed μ* of 0.13, the conventional value (arXiv:cond-mat/9604124), which we take at the phonons' root mean square energy", "program": "dft", "known_error": "In our tests on 39 superconductors it gave 0.3 to 5.5 times the measured transition temperature, and typically 1.3 times, on 20 its λ was typically 1.5 times the value inferred from experiment, and a few metals that hardly superconduct, or don't, got transitions of up to 12 K."}, "notes": ["The mesh of phonons stands for a supercell 15 Å wide. The electrons' smearing of 0.4 eV, with which the phonons were calculated, can hide a weak charge-density wave. For the sums over the Fermi surface, the phonons and their coupling were interpolated onto a much denser mesh.", "A transition temperature of zero means that none was found down to 0.1 K."], "caution": "Some of these results are doubtful; see the notes after them.", "values": {"electron_phonon_coupling_lambda": 0.21, "lambda_by_the_element_that_moves": {"Nb": 0.11, "Zn": 0.1}, "three_lowest_branches_share_of_lambda_percent": 10, "most_strongly_coupled_share_of_the_zone_that_gives_half_of_lambda_percent": 43, "superconducting_temperature_K": 0.0, "superconducting_temperature_at_other_mu_star_K": {"0.10": 0, "0.16": 0}, "superconducting_temperature_anisotropic_K": 0.0, "sommerfeld_coefficient_with_phonon_enhancement_mJ_per_K2_per_mol_of_formula_units": 10, "states_of_both_spins_at_fermi_level_per_eV_per_atom": 0.27, "plasma_energy_eV": 2.3, "root_mean_square_fermi_speed_1e6_m_per_s": 0.33, "coupling_weighted_logarithmic_mean_phonon_energy_meV": 19, "coupling_weighted_root_mean_square_phonon_energy_meV": 20, "lambda_times_mean_square_phonon_energy_meV2": 87, "phonon_energy_below_which_half_of_lambda_lies_meV": 20, "highest_phonon_energy_meV": 37}, "structure": {"cell": {"a": 5.049, "c": 27.27}, "sites": [["Nb", "6c", 0, 0, 0.1648], ["Nb", "6c", 0, 0, 0.3508], ["Nb", "6c", 0, 0, 0.4554], ["Zn", "3a", 0, 0, 0], ["Zn", "18h", 0.1641, 0.8359, 0.7419]], "relaxed_in": "r²SCAN", "starting_structure": "a calculated one from the Materials Project"}, "ground_state": {"method": "r²SCAN", "program": "dft", "energy_above_hull_meV_per_atom": 0, "magnetic_order": "none"}, "notes_on_the_results": {"notes": ["The density of states is averaged over much less than 0.1 eV, and a mean over that range differs from it.", "With an eighth of the points on the mesh for the Fermi surface, λ comes out 1% lower. The full mesh's density of states is within 3% of the converged one. The phonons' own mesh wasn't refined. At q = (0, 0, 1.5) and q = (0.5, 0, 0.5) in the reciprocal axes of the cell that is given, where a distortion would double the primitive cell, the phonons are merely interpolated, so an instability there could be missed."]}, "run_times": {"this_property": ["r²SCAN single point, 2 runs (13 atoms): 6 s (49 k-points) and 18 s (500 k-points) on 4 vCPUs (AMD EPYC).", "r²SCAN relaxation (13 atoms, 242 k-points, 3 steps): 9 s on 16 vCPUs (AMD EPYC).", "r²SCAN DFPT electron–phonon coupling with its ground state, Boltzmann resistivity and Eliashberg equations (13 atoms, 128 k-points, 16-point q-mesh, 3,456-point fine k- and q-mesh): 23 min on 60 vCPUs (Intel Xeon).", "Together these used 23 vCPU-hours."]}}